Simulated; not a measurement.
{"formula": "Zn2MoO4(TeO3)", "space_group": "P2_1", "property": "relaxed structure and ground state", "method": {"name": "vdW-DF2", "program": "VASP 6.6.1", "in_general": "The crystal is relaxed with density functional theory in VASP, a plane-wave PAW code, using vdW-DF2, a nonlocal van der Waals functional, with spin. DFT starts from a learned potential's guess (PET-MAD or PET-OMat) where that lies near the starting structure, and from the starting structure too where the guess goes far. A few collinear magnetic orders are tried wherever a moment survives, and the relaxation keeps the starting symmetry unless such an order lowers it. All this is at 0 K, for perfectly ordered crystals, without zero-point energy, spin–orbit coupling or a Hubbard U. VASP gives the energies, forces and stresses, and our own optimiser moves the atoms and the cell, with the stress corrected for the finite cutoff."}, "structure": {"cell": {"a": 5.28, "b": 8.823, "c": 7.496, "beta": 100.21}, "sites": [["Zn", "2a", 0.0241, 0, 0.2629], ["Zn", "2a", 0.4434, 0.1758, 0.9793], ["Mo", "2a", 0.415, 0.6676, 0.4788], ["Te", "2a", 0.0119, 0.8852, 0.8583], ["O", "2a", 0.1861, 0.3449, 0.9514], ["O", "2a", 0.21, 0.6998, 0.8702], ["O", "2a", 0.2088, 0.5246, 0.5471], ["O", "2a", 0.2484, 0.8447, 0.4435], ["O", "2a", 0.2442, 0.9942, 0.0443], ["O", "2a", 0.2922, 0.1874, 0.3536], ["O", "2a", 0.51, 0.1047, 0.7355]], "relaxed_in": "vdW-DF2", "starting_structure": "a measured one from the Crystallography Open Database", "before_relaxation": {"space_group": "P2_1", "cell": {"a": 5.178, "b": 8.409, "c": 7.241, "beta": 99.35}, "sites": [["Zn", "2a", 0.022, 0, 0.2605], ["Zn", "2a", 0.4488, 0.1796, 0.9894], ["Mo", "2a", 0.4222, 0.6718, 0.4842], ["Te", "2a", 0.0161, 0.8909, 0.855], ["O", "2a", 0.1885, 0.3497, 0.9567], ["O", "2a", 0.2038, 0.6986, 0.8655], ["O", "2a", 0.2233, 0.5185, 0.551], ["O", "2a", 0.2439, 0.848, 0.4499], ["O", "2a", 0.2551, 0.9883, 0.0461], ["O", "2a", 0.2916, 0.1963, 0.3427], ["O", "2a", 0.4939, 0.1125, 0.7319]]}}, "values": {"volume_Å3_per_atom": 15.62, "density_g_per_cm3": 4.51, "formation_energy_eV_per_atom": -1.788, "band_gap_eV": 3.27, "least_direct_gap_eV": 3.28, "magnetic_order": "none"}, "measured": ["Measured at 293 K: a = 5.178 Å, b = 8.409 Å, c = 7.241 Å and β = 99.35° (Nguyen et al., Inorganic Chemistry, 2011; COD 4325287). The relaxed volume is 10.5% larger. In the measured cell, the relaxed fractional coordinates put every atom within 0.11 Å of its measured place."], "notes_on_the_results": {"notes": ["Relaxed Zn₂MoO₄(TeO₃): space group P2_1, 22 atoms in the primitive cell, 15.62 Å³ per atom, 4.51 g/cm³", "Neighbours: Zn1 has 6 O at 2.05 to 2.28 Å [ZnO₆ octahedron, uneven bonds, angles 73 to 106°]. Zn2 has 4 O (1 at 1.98, 1 at 2.00 and 2 at 2.02 Å) [ZnO₄ tetrahedron, angles 99 to 121°]. Mo has 4 O at 1.79 to 1.82 Å [MoO₄ tetrahedron]. Te has 3 O at 1.94 Å [TeO₃ trigonal pyramid]. O1 and O2 have 1 Te at 1.94 Å and 2 Zn (1 at 1.98 to 2.00 and 1 at 2.25 to 2.28 Å). O3, O4, O6 and O7 have 1 Mo at 1.79 to 1.82 Å and 1 Zn at 2.02 to 2.20 Å (Mo–O–Zn 124 to 149°). O5 has 1 Te at 1.94 Å and 2 Zn at 2.02 and 2.17 Å. The shortest Zn–Mo distance is 3.56 Å and Zn–Zn 3.67 Å.", "Formation energy: −1.788 eV per atom, from hcp Zn (space group P6_3/mmc), bcc Mo (space group Im-3m), trigonal Te (space group P3_121) and O₂ molecules.", "Magnetism: no moments survive from a start with parallel spins.", "Band gap (vdW-DF2): 3.27 eV, indirect, from the zone-boundary point k = (0, 0, 0.5) to Γ. The least direct gap is 3.28 eV, at Γ. Here k is in the reciprocal axes of the conventional cell."]}, "run_times": {"this_calculation": ["The learned potential PET-MAD, first guess at the structure, which DFT may not use (22 atoms): 12 s on 4 vCPUs (AMD EPYC).", "VASP, vdW-DF2 single point, 2 runs (22 atoms): 1.7 min (20 k-points, spin-polarised, light settings) and 2.7 min (60 k-points) on 32 vCPUs.", "The learned potential PET-OMat, finite-difference Hessian to precondition DFT's relaxation (22 atoms): 15 s on 4 vCPUs (AMD EPYC).", "VASP, vdW-DF2 relaxation (22 atoms, 20 k-points, 6 steps): 8.4 min on 32 vCPUs (AMD EPYC).", "VASP, vdW-DF2 single point with band energies (22 atoms, 36 k-points, bands at 96 k-points): 6.2 min on 32 vCPUs (AMD EPYC).", "Together these used 10 vCPU-hours."]}}